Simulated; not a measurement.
{"formula": "GdTiO3", "space_group": "Pnma", "property": "phonon spectrum", "method": {"name": "harmonic phonons by finite displacements in r²SCAN+U", "program": "The DFT code for the forces and phonopy 4.13 for the interpolation, with our own scripts for the force constants and sums", "known_error": "In our tests of r²SCAN on magnetic insulators, mostly with a U, the highest optical frequency at Γ, without any longitudinal shift, was typically 1% from the measured one and at worst 35% (17 crystals), and the entropy, which lacks the spins' part, up to 22% too low (4)."}, "notes": ["The force constants are from frozen waves at 8 distinct wavevectors, on a superlattice that is at least 10 Å across.", "The LO–TO splitting is from Born charges and ε∞ found by perturbation theory with PBEsol+U, on the crystal as relaxed in PBEsol+U, with a U of 4 eV on Ti, so the longitudinal modes and the highest frequency are less sure than the rest.", "The optical frequencies at Γ are without the shift of the longitudinal modes.", "The sums over the modes are given whether or not the crystal survives to each temperature, and leave out anharmonicity, thermal expansion and the spins' part.", "The forces are those of its calculated ferrimagnetic order at 0 K.", "An instability between the calculated wavevectors could be missed, as could a weak one to a uniform strain.", "The Debye temperature is that of a Debye spectrum with the same mean frequency, and can lie far from the usual one, which rests on the sound waves.", "The dispersion's lines are in the reciprocal axes of the conventional cell, and run from Γ up to the wave that doubles the primitive cell. A point with * is interpolated, which is least sure for the lowest branches, and can make a real mode imaginary. At ζ = 0 the longitudinal modes have their shift for that direction.", "Wavevectors q are in the reciprocal axes of the conventional cell.", "The remaining notes are on the crystal's structure and ground state.", "In our tests on oxides, the gap in r²SCAN with a U missed measured ones by 0.5 eV on average, and was about as often too wide as too narrow.", "r²SCAN+U can choose the wrong magnetic order, or give one to a crystal that really has none."], "caution": "The crystal's structure or ground state is in some doubt; see the notes after the results.", "values": {"has_imaginary_modes": false, "highest_frequency_cm-1": 647, "optical_frequencies_at_gamma_cm-1": [89, 106, 108, 109, 118, 119, 129, 132, 159, 161, 176, 181, 196, 205, 227, 245, 259, 269, 279, 280, 287, 287, 297, 299, 300, 317, 319, 321, 333, 337, 343, 346, 357, 363, 367, 367, 387, 397, 408, 432, 435, 436, 461, 481, 482, 482, 488, 500, 502, 503, 515, 524, 525, 539, 603, 633, 640], "highest_longitudinal_frequency_at_gamma_cm-1": 642, "frequencies_at_zone_boundary_cm-1": {"q = (0, 1/2, 0)": [68, 68, 73, 73, 100, 100, 106, 106, 118, 118, 139, 139, 176, 176, 198, 198, 230, 230, 261, 261, 269, 269, 282, 282, 298, 298, 302, 302, 317, 317, 333, 333, 346, 346, 358, 358, 364, 364, 382, 382, 426, 426, 431, 431, 451, 451, 484, 484, 491, 491, 498, 498, 513, 513, 514, 514, 628, 628, 647, 647], "q = (1/2, 0, 1/2)": [80, 80, 95, 95, 95, 95, 97, 97, 114, 114, 156, 156, 177, 177, 210, 210, 229, 229, 233, 233, 240, 240, 268, 268, 279, 279, 294, 294, 315, 315, 335, 335, 346, 346, 347, 347, 401, 401, 402, 402, 411, 411, 411, 411, 431, 431, 481, 481, 502, 502, 503, 503, 522, 522, 542, 542, 598, 598, 638, 638], "q = (1/2, 1/2, 0)": [81, 81, 81, 81, 95, 95, 95, 95, 129, 129, 129, 129, 211, 211, 211, 211, 243, 243, 243, 243, 267, 267, 267, 267, 290, 290, 290, 290, 323, 323, 323, 323, 348, 348, 348, 348, 376, 376, 376, 376, 395, 395, 395, 395, 464, 464, 464, 464, 504, 504, 504, 504, 520, 520, 520, 520, 637, 637, 637, 637], "q = (1/2, 0, 0)": [81, 81, 83, 83, 104, 104, 110, 110, 118, 118, 129, 129, 166, 166, 226, 226, 230, 230, 249, 249, 260, 260, 267, 267, 274, 274, 302, 302, 309, 309, 309, 309, 340, 340, 352, 352, 388, 388, 389, 389, 403, 403, 424, 424, 428, 428, 493, 493, 498, 498, 514, 514, 520, 520, 528, 528, 613, 613, 641, 641], "q = (0, 0, 1/2)": [84, 84, 86, 86, 88, 88, 105, 105, 116, 116, 144, 144, 169, 169, 224, 224, 242, 242, 245, 245, 247, 247, 278, 278, 281, 281, 298, 298, 311, 311, 328, 328, 340, 340, 356, 356, 370, 370, 382, 382, 402, 402, 416, 416, 442, 442, 482, 482, 500, 500, 516, 516, 517, 517, 533, 533, 621, 621, 645, 645], "q = (0, 1/2, 1/2)": [85, 85, 93, 93, 94, 94, 102, 102, 107, 107, 121, 121, 212, 212, 222, 222, 240, 240, 242, 242, 256, 256, 270, 270, 281, 281, 285, 285, 333, 333, 340, 340, 349, 349, 355, 355, 370, 370, 374, 374, 411, 411, 416, 416, 438, 438, 448, 448, 499, 499, 507, 507, 516, 516, 540, 540, 634, 634, 641, 641], "q = (1/2, 1/2, 1/2)": [86, 86, 86, 86, 96, 96, 96, 96, 126, 126, 126, 126, 214, 214, 214, 214, 231, 231, 231, 231, 247, 247, 247, 247, 300, 300, 300, 300, 314, 314, 314, 314, 379, 379, 379, 379, 386, 386, 386, 386, 397, 397, 397, 397, 459, 459, 459, 459, 496, 496, 496, 496, 525, 525, 525, 525, 628, 628, 628, 628]}, "dispersion_cm-1": {"(ζ, 0, 0)": {"ζ = 0": [0, 0, 0, 89, 106, 108, 110, 118, 119, 129, 132, 159, 161, 176, 181, 196, 222, 227, 245, 259, 273, 279, 280, 287, 287, 299, 300, 301, 317, 319, 321, 333, 337, 343, 346, 363, 367, 367, 387, 397, 408, 419, 432, 435, 461, 468, 481, 482, 482, 488, 502, 503, 515, 524, 525, 539, 603, 627, 633, 640], "ζ = 1/4*": [46, 50, 83, 89, 100, 109, 109, 113, 113, 119, 127, 148, 159, 183, 198, 216, 217, 221, 248, 248, 270, 273, 280, 280, 280, 288, 296, 301, 310, 319, 322, 328, 331, 338, 349, 356, 373, 383, 388, 389, 409, 420, 422, 423, 442, 454, 482, 488, 496, 497, 504, 506, 517, 523, 526, 537, 606, 623, 637, 641], "ζ = 1/2": [81, 81, 83, 83, 104, 104, 110, 110, 118, 118, 129, 129, 166, 166, 226, 226, 230, 230, 249, 249, 260, 260, 267, 267, 274, 274, 302, 302, 309, 309, 309, 309, 340, 340, 352, 352, 388, 388, 389, 389, 403, 403, 424, 424, 428, 428, 493, 493, 498, 498, 514, 514, 520, 520, 528, 528, 613, 613, 641, 641]}, "(0, ζ, 0)": {"ζ = 0": [0, 0, 0, 89, 106, 108, 109, 118, 119, 129, 132, 159, 176, 181, 192, 198, 205, 227, 245, 259, 269, 279, 280, 287, 287, 297, 299, 300, 317, 321, 333, 334, 343, 345, 346, 357, 363, 367, 387, 397, 408, 432, 435, 436, 461, 464, 481, 482, 484, 488, 500, 502, 503, 515, 525, 539, 603, 633, 640, 640], "ζ = 1/4*": [36, 38, 64, 89, 98, 100, 106, 113, 122, 127, 128, 152, 176, 179, 195, 202, 206, 246, 248, 260, 262, 270, 276, 294, 296, 299, 299, 301, 317, 321, 326, 331, 344, 345, 355, 356, 371, 373, 375, 391, 403, 431, 434, 439, 457, 468, 476, 483, 484, 491, 497, 498, 505, 515, 521, 530, 613, 637, 640, 644], "ζ = 1/2": [68, 68, 73, 73, 100, 100, 106, 106, 118, 118, 139, 139, 176, 176, 198, 198, 230, 230, 261, 261, 269, 269, 282, 282, 298, 298, 302, 302, 317, 317, 333, 333, 346, 346, 358, 358, 364, 364, 382, 382, 426, 426, 431, 431, 451, 451, 484, 484, 491, 491, 498, 498, 513, 513, 514, 514, 628, 628, 647, 647]}, "(0, 0, ζ)": {"ζ = 0": [0, 0, 0, 89, 106, 108, 109, 118, 120, 129, 132, 159, 161, 176, 196, 205, 211, 227, 245, 259, 269, 279, 280, 287, 287, 297, 300, 305, 317, 319, 332, 337, 342, 343, 346, 357, 363, 367, 367, 387, 399, 432, 435, 436, 461, 479, 481, 482, 482, 498, 500, 502, 503, 515, 524, 539, 603, 633, 640, 642], "ζ = 1/4*": [47, 49, 86, 91, 92, 108, 111, 112, 115, 117, 121, 154, 162, 192, 211, 212, 214, 216, 242, 253, 262, 274, 281, 285, 285, 294, 295, 300, 313, 325, 327, 335, 337, 346, 355, 359, 360, 366, 379, 379, 395, 425, 427, 438, 443, 447, 464, 489, 500, 503, 506, 513, 519, 519, 521, 534, 608, 636, 639, 643], "ζ = 1/2": [84, 84, 86, 86, 88, 88, 105, 105, 116, 116, 144, 144, 169, 169, 224, 224, 242, 242, 245, 245, 247, 247, 278, 278, 281, 281, 298, 298, 311, 311, 328, 328, 340, 340, 356, 356, 370, 370, 382, 382, 402, 402, 416, 416, 442, 442, 482, 482, 500, 500, 516, 516, 517, 517, 533, 533, 621, 621, 645, 645]}}, "density_of_states": {"bin_width_cm-1": 40, "percent_of_modes": [0, 3, 13, 4, 3, 8, 9, 9, 9, 9, 7, 4, 10, 4, 0, 5, 2]}, "mean_frequency_cm-1": 326, "mean_frequency_by_element_cm-1": {"Gd": 126, "Ti": 304, "O": 399}, "debye_temperature_of_the_mean_frequency_K": 625, "widest_gap_cm-1": 56, "branch_groups": [{"branches": 56, "range_cm-1": [0, 542], "kinetic_energy_percent": {"O": 58, "Gd": 21, "Ti": 21}}, {"branches": 4, "range_cm-1": [598, 647], "kinetic_energy_percent": {"O": 93}}], "zero_point_energy_meV_per_atom": 60.6, "vibrational_free_energy_meV_per_atom": {"50 K": 60, "100 K": 59, "200 K": 49, "298 K": 32, "600 K": -58, "1000 K": -233}, "vibrational_entropy_J_per_K_mol_atoms": {"50 K": 1.3, "100 K": 4.9, "200 K": 13.1, "298 K": 20.4, "600 K": 35.7, "1000 K": 48.0}, "isochoric_heat_capacity_J_per_K_mol_atoms": {"50 K": 3.0, "100 K": 8.0, "200 K": 16.0, "298 K": 19.9, "600 K": 23.5, "1000 K": 24.4}, "isochoric_specific_heat_at_298_K_J_per_g_K": 0.393, "mean_on_site_force_constant_N_per_m": {"Gd": 197, "Ti": 293, "O": 166}, "rms_displacement_along_one_axis_at_298_K_Å": {"Gd": 0.069, "Ti": 0.06, "O": 0.078}, "rms_displacement_along_one_axis_at_0_K_Å": {"Gd": 0.032, "Ti": 0.037, "O": 0.056}, "rms_displacement_by_axis_at_298_K_Å": {"Gd": {"a": 0.065, "b": 0.072, "c": 0.071}, "Ti": {"a": 0.06, "b": 0.06, "c": 0.06}, "O": {"a": 0.078, "b": 0.079, "c": 0.077}}}, "structure": {"cell": {"a": 5.747, "b": 7.658, "c": 5.39}, "sites": [["Gd", "4c", 0.0733, 0.25, 0.4778], ["Ti", "4a", 0, 0, 0], ["O", "4c", 0.4643, 0.25, 0.6157], ["O", "8d", 0.1921, 0.5551, 0.6933]], "relaxed_in": "r²SCAN+U (U = 1.4 eV on Ti)", "starting_structure": "a calculated one from the Materials Project"}, "ground_state": {"method": "r²SCAN+U", "program": "dft", "energy_above_hull_meV_per_atom": 0, "magnetic_order": "ferrimagnetic"}, "notes_on_the_results": {"notes": ["The zone's boundary is listed only where a wave doubles the cell. The softest mode there has 73% of its kinetic energy on Gd, 14% on O and 12% on Ti, and moves the atoms mostly along c. Gd moves furthest.", "The remaining notes are on the crystal's structure and ground state.", "The lowest calculated mixture of competing phases rests on the fitted energy of Ti, with which that metal's compounds are usually off by 0.1 eV for each of its atoms, and seldom by over 0.3. Alloys and other metal-rich compounds of Ti are left out in r²SCAN+U, and one of them might lower the mixture."]}, "run_times": {"this_property": ["r²SCAN+U single point, 81 runs (spin-polarised): from 24 s (20 atoms, 128 k-points) to 4.9 min (40 atoms, 64 k-points) on 16 vCPUs, summing to 2.8 h.", "PBEsol+U single point, 4 runs (20 atoms, spin-polarised): from 11 s (24 k-points, light settings) to 19 s (36 k-points) on 4 vCPUs (AMD EPYC), summing to 61 s.", "PBEsol+U single point (20 atoms, 180 k-points, spin-polarised): 15 s on 16 vCPUs (AMD EPYC).", "PBEsol+U search for the lowest filling of the orbitals, 2 runs (20 atoms, 18 k-points, spin-polarised, light settings): 12 s to 2.5 min each on 4 vCPUs (AMD EPYC).", "PBEsol+U relaxation (20 atoms, 36 k-points, spin-polarised, 6 steps): 39 s on 4 vCPUs (AMD EPYC).", "PBEsol+U single point with band energies, 2 runs (20 atoms, 180 k-points, spin-polarised): 15 s (bands at 30 k-points) and 33 s (bands at 74 k-points) on 16 vCPUs (AMD EPYC).", "PBEsol+U DFPT permittivity and Born charges with their ground state (20 atoms, 72 k-points, 288-point k-mesh for the field's response in a reduced basis, spin-polarised): 5.3 min on 16 vCPUs (AMD EPYC).", "phonopy, phonon spectrum and thermal properties from given force constants (20 atoms): 4 s on 4 vCPUs (AMD EPYC).", "phonopy, phonon density of states from given force constants (20 atoms): 2 s on 4 vCPUs (Intel Xeon).", "phonopy, phonon dispersion from given force constants (20 atoms): 2 s on 4 vCPUs (Intel Xeon).", "Together these used 46 vCPU-hours."]}}